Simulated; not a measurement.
{"series": "Sb in place of the Si on the dangling bonds in a stack of HfO₂/SiO₂ on Si(001)", "what_changes": "the site", "about": "These values are gathered from the members' own records, and the series may have further members that aren't given here. A pair of members is compared in the methods that have both. The methods disagree on it if two put it in opposite orders, each by more than any stated margin, and it's otherwise too close to tell if one is within that margin. Signs are counted likewise. A percentage is null where the mean size is within the margin. Agreement between methods doesn't show that they're right.", "quantities": [{"quantity": "the energy that passivation takes up, in eV, with atoms exchanged with their elements and the Fermi level at mid-gap in Si", "methods_and_checks": ["Plane-wave PAW DFT, with waves that fade out about a cutoff of 510 eV and end at 561, the one k-point (¼, ¼, ¼) and 0.01 eV of Gaussian smearing. The meta-GGA r²SCAN and the screened hybrid HSE06 each relaxed all the atoms, at a fixed lattice. The learned potential PET-MAD proposed the forms. Each defect is in its lowest held charge, and a group such as OH is whole unless a note says otherwise. A layer's band edges are calculated apart, in the same functional on a k-mesh, and lined up by the potential at its inner atoms. They are the bulk material's, and lack a thin layer's confinement, though a monolayer's are those of the lone sheet. A crystal's have r²SCAN's shift from spin–orbit coupling, which nothing else has, and a glass's lie in the tails of its bands. Against 10 measured activation energies of H₂'s reaction with dangling bonds and of the H's loss, with zero-point terms, HSE06 was 0.35 eV off on average (16% of their size). That missed our marks, but beat predicting no change between like cases. The others' mean misses were: HISS 0.36 eV (17%), r²SCAN 0.39 eV (18%). At the Si and Ge of a channel, its barriers counted from H₂ in the gas were on average 0.33 eV too low (21%), and its energies to free an H atom 0.48 eV too high (18%). Some of the measured barriers count from H₂ dissolved in the oxide, which could move that first error by 0.1 eV (6%) either way. Those are all in Si, SiGe, SiC or SiO₂, and no other material's, passivant's or step's energy was checked. r²SCAN's anharmonic X–H stretches were on average 2.6% from 12 measured ones, some of them on free surfaces. That failed our check, as it did no better between like cases than predicting no change. Against 10 measured levels of dangling bonds at Si and SiC under SiO₂, HSE06 was 0.58 eV off on average (28% of the gap). That failed our check, as it did no better between like cases than predicting no change. On Si its +1/0 levels were on average 0.31 eV too low (28%), and its 0/−1 levels 0.13 eV too high (12%). On SiC those of a C adatom over a second-layer C, which may not be the measured centre, were 2.01 eV too high (62%). Against 46 measured levels of main-group defects in bulk crystals, placed in the middle of such stacks' channels, HSE06 gave a value for 43, and was 0.13 eV off on average (7% of the gap). That missed our marks, but beat predicting no change between like cases. Against 24 measured levels of transition metals placed likewise, HSE06 was 0.18 eV off on average (13% of the gap). That passed our check. Against 9 measured levels in insulators, which are less surely assigned, HSE06 gave a value for 7, and was 0.54 eV off on average (8% of the insulator's calculated gap), mostly too low. That missed our marks, but beat predicting no change between like cases. Against 36 measured valence offsets at insulators, HSE06 was 0.73 eV off on average (36% of their size), mostly too low. That missed our marks, but beat predicting no change between like cases. HSE06's isotropic hyperfine couplings were a median of 22% from 9 measured ones. That missed our marks, but beat predicting no change between like cases. For HfO₂/SiO₂ on Si(001), the HSE06 barrier for holes from Si into amorphous SiO₂, as a mean over its interfaces, is 0.61 eV (14%) under the median of 4 laboratories' measurements. For HfO₂/SiO₂ on Si(001), the HSE06 barrier for holes from amorphous HfO₂ into amorphous SiO₂, as a mean over its interfaces, is 0.54 eV (53%) under the median of 2 laboratories' measurements. For HfO₂/SiO₂ on Si(001), the HSE06 barrier for electrons from the valence edge of Si into amorphous SiO₂, as a mean over its interfaces, is 0.63 eV (15%) under the median of 2 laboratories' measurements. "], "members": [{"member": "a dangling bond on Si, backed by two Si and one O, at H102, 0.6 Å into the Si from interface 1, the upper (001) face of Si under SiO₂", "HSE06": 0.23, "HISS": 0.23, "r²SCAN": 0.2}, {"member": "a dangling bond on Si, backed by two Si and one O, at H114, 0.5 Å into the Si from interface 4, the lower (001) face of Si under SiO₂", "HSE06": 0.01, "HISS": 0.03, "r²SCAN": 0.0}], "agreement": {"margin": 0.05, "all methods": {"on_each_member's_sign": {"agree": 1, "disagree": 0, "too_close_to_tell": 1}, "on_each_pair's_order": {"agree": 1, "disagree": 0}}, "HISS against HSE06": {"on_each_member's_sign": {"agree": 1, "disagree": 0, "too_close_to_tell": 1}, "on_each_pair's_order": {"agree": 1, "disagree": 0}, "mean_difference": 0.01, "mean_absolute_difference_as_percent_of_the_mean_size": 8.3, "mean_absolute_difference_in_changes_between_members_as_percent_of_their_mean_size": 9.1}, "r²SCAN against HSE06": {"on_each_member's_sign": {"agree": 1, "disagree": 0, "too_close_to_tell": 1}, "on_each_pair's_order": {"agree": 1, "disagree": 0}, "mean_difference": -0.02, "mean_absolute_difference_as_percent_of_the_mean_size": 16.7, "mean_absolute_difference_in_changes_between_members_as_percent_of_their_mean_size": 9.1}}}]}